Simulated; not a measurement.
{"formula": "La8PtSe4S3", "space_group": "R-3m", "property": "electric field gradients and quadrupole couplings", "method": {"name": "r²SCAN+rVV10", "program": "dft", "known_error": "In our tests on 74 crystals, 83 quadrupole couplings of various elements lay typically 10% from the measured ones, and within 25% four times in five, though small ones can be far off."}, "notes": ["The gradients are for atoms at rest. Vzz is the tensor's principal value of largest size. A coupling is the size of eQVzz/h, for the isotope's tabulated quadrupole moment Q (Stone, IAEA, INDC(NDS)-0833, 2021). A site's number counts its element's sites in the structure's order.", "Spin–orbit coupling is left out, which can move the gradients at and beside Pt. In our tests it moved some heavy elements' by next to nothing, and Bi's in Bi₂Se₃ by over half."], "caution": "Some of these results are doubtful; see the notes after them.", "values": {"sites": {"La1": {"Vzz_1e21_V_per_m2": -0.26, "asymmetry": 0.0, "Vzz_axis": "along c", "isotope": "139La", "quadrupole_coupling_size_MHz": 1.32, "highest_NQR_line_MHz": 0.282}, "La2": {"Vzz_1e21_V_per_m2": -3.0, "asymmetry": 0.13, "Vzz_axis": "along its bonds to Pt and Se", "isotope": "139La", "quadrupole_coupling_size_MHz": 14.9, "highest_NQR_line_MHz": 3.19}, "Pt": {"Vzz_1e21_V_per_m2": null}, "Se1": {"Vzz_1e21_V_per_m2": 0.99, "asymmetry": 0.0}, "Se2": {"Vzz_1e21_V_per_m2": -2.28, "asymmetry": 0.83}, "S": {"Vzz_1e21_V_per_m2": -1.09, "asymmetry": 0.42, "isotope": "33S", "quadrupole_coupling_size_MHz": 1.83, "highest_NQR_line_MHz": 0.94}}}, "structure": {"cell": {"a": 8.463, "c": 20.982}, "sites": [["La", "6c", 0, 0, 0.255], ["La", "18h", 0.167, 0.833, 0.5876], ["Pt", "3a", 0, 0, 0], ["Se", "3b", 0, 0, 0.5], ["Se", "9d", 0.5, 0, 0.5], ["S", "9e", 0.5, 0, 0]], "relaxed_in": "r²SCAN+rVV10", "starting_structure": "a calculated one from the Alexandria database"}, "ground_state": {"method": "r²SCAN+rVV10", "program": "dft", "energy_above_hull_meV_per_atom": 10, "magnetic_order": "none"}, "notes_on_the_results": {"notes": ["In 10²¹ V/m², Vzz comes out as +2.15 (asymmetry 0.00) at Pt. That isn't given as a value, since it's what is left of large parts that cancel, on which our codes have disagreed.", "At La1, a coarser mesh of k-points changes the gradient by 19%.", "At Se1, Se2 and S, a coarser mesh of k-points may change the gradient by up to a quarter, or by 0.04 × 10²¹ V/m² where it is small.", "Where the asymmetry is near 1, Vzz's sign and axis say little."]}, "run_times": {"this_property": ["r²SCAN+rVV10 single point with electric field gradients, 2 runs (16 atoms): 16 s (6×6×6 k-mesh) and 18 s (432 k-points) on 16 vCPUs (AMD EPYC)."]}}